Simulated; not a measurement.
{"formula": "BiCoO3", "space_group": "Pnma", "property": "a calculation that gave no result", "of": {"calculation": "the electrons' response", "settings": {"functional": "hse06"}}, "method": {"name": "the electrons' response in HSE06, for the crystal as relaxed in r²SCAN+U (U = 2.3 eV on Co)", "program": "dft"}, "notes": ["The remaining notes are on the crystal's structure and ground state.", "In our tests on oxides, the gap in r²SCAN with a U missed measured ones by 0.5 eV on average, and was about as often too wide as too narrow.", "r²SCAN+U can choose the wrong magnetic order, or give one to a crystal that really has none."], "caution": "The crystal's structure or ground state is in some doubt; see the notes after the results.", "structure": {"cell": {"a": 5.529, "b": 7.914, "c": 5.389}, "sites": [["Bi", "4c", 0.0486, 0.25, 0.4982], ["Co", "4a", 0, 0, 0], ["O", "4c", 0.4695, 0.25, 0.5957], ["O", "8d", 0.2078, 0.5405, 0.6813]], "relaxed_in": "r²SCAN+U (U = 2.3 eV on Co)", "starting_structure": "a calculated one from the Materials Project"}, "ground_state": {"method": "r²SCAN+U", "program": "dft", "energy_above_hull_meV_per_atom": 102, "magnetic_order": "antiferromagnetic", "kind_of_order_is_decided_in_this_method": false}, "notes_on_the_results": {"notes": ["The electrons settled in another magnetic state.", "The remaining notes are on the crystal's structure and ground state.", "Another structure of this formula, one from the Materials Project in space group P4mm, lies 59 meV per atom below the crystal."]}, "run_times": {"this_calculation": ["HSE06 single point, 2 runs (20 atoms, 36 k-points, spin-polarised): 9.1 to 51 min each on 16 vCPUs (AMD EPYC).", "HSE06 DFPT permittivity and Born charges with their ground state (20 atoms, 36 k-points, spin-polarised): 73 min on 32 vCPUs (AMD EPYC).", "Together these used 55 vCPU-hours."]}}